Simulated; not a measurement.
{"formula": "YTiO3F", "space_group": "C2/m", "property": "Seebeck coefficient against doping and temperature", "of": {"carriers": "electrons"}, "method": {"name": "Boltzmann equation at a constant relaxation time, on HSE06's bands with spin–orbit coupling, as our own script fitted them to its levels and r²SCAN's", "program": "The DFT code and BoltzTraP2 26.3.1", "known_error": "In our only tests with gaps over 1 eV in r²SCAN, on three oxides and TiCoSb, whose gaps reach 2.2 eV, it fell short of all 14 measured coefficients, typically by a third. Our checks add no k-points between the lines that a note describes, so a value can occasionally be off by several times what they show, above all where many bands cross near an edge, as in a supercell."}, "notes": ["Each mass is that of one parabolic band with as many electrons and the same conductivity or Seebeck coefficient.", "While one sign of carrier conducts, the coefficient depends on how the relaxation time changes with energy, and not on its length. The second set of values has scattering in proportion to the density of states, which in doped crystals missed measurements by more, nearly always falling short, and sometimes had the wrong sign.", "Doping only moves the Fermi level in the static crystal's bands, which is crude at 10²¹ per cm³. Phonon drag and polarons are left out, and whether the crystal can be so doped or so heated isn't calculated.", "The remaining notes are on the crystal's structure and ground state.", "In a wide-gap oxide of Ti, V, Nb, Ta, Mo or W, the gap in r²SCAN is typically 0 to 15% below the measured edge of absorption, by our tests."], "caution": "Some of these results are doubtful; see the notes after them.", "structure": {"cell": {"a": 9.974, "b": 3.73, "c": 9.06, "beta": 105.25}, "sites": [["Y", "4i", 0.2376, 0, 0.1812], ["Ti", "4i", 0.384, 0, 0.5801], ["O", "4i", 0.1736, 0, 0.4306], ["O", "4i", 0.3625, 0, 0.779], ["O", "4i", 0.4256, 0, 0.3678], ["F", "4i", 0.1595, 0, 0.9232]], "relaxed_in": "r²SCAN", "starting_structure": "a calculated one, made by putting other elements into a structure from the Materials Project or the Crystallography Open Database and relaxing it with the learned potential PET-OMat"}, "values": {"net_doping_per_cm3": [1e+18, 1e+19, 1e+20, 1e+21], "seebeck_coefficient_microvolt_per_K": {"300 K": [-742, -543, -344, -140], "600 K": [-775, -577, -378, -173], "900 K": [-794, -596, -397, -194]}, "seebeck_coefficient_with_scattering_by_density_of_states_microvolt_per_K": {"300 K": [-766, -567, -370, -174], "600 K": [-800, -602, -403, -196], "900 K": [-804, -605, -406, -198]}, "seebeck_coefficient_by_axis_microvolt_per_K": {"best conducting": {"300 K": [-745, -546, -347, -142], "600 K": [-777, -578, -379, -174], "900 K": [-794, -596, -397, -193]}, "second": {"300 K": [-650, -452, -252, null], "600 K": [null, null, null, null], "900 K": [null, null, null, null]}, "third": {"300 K": [null, null, null, null], "600 K": [null, null, null, null], "900 K": [null, null, null, null]}}, "conductivity_over_relaxation_time_1e18_per_ohm_m_s": {"300 K": [0.0056, 0.056, 0.55, 5.3], "600 K": [0.0051, 0.051, 0.51, 5.0], "900 K": [0.0046, 0.046, 0.46, 4.4]}, "conductivity_over_relaxation_time_by_axis_1e18_per_ohm_m_s": {"best conducting": {"300 K": [0.016, 0.16, 1.6, 16], "600 K": [0.015, 0.15, 1.5, 15], "900 K": [0.014, 0.14, 1.4, 13]}, "second": {"300 K": [0.00043, 0.0042, 0.04, null], "600 K": [null, null, null, null], "900 K": [null, null, null, null]}, "third": {"300 K": [null, null, null, null], "600 K": [null, null, null, null], "900 K": [null, null, null, null]}}, "fermi_level_above_the_conduction_band_bottom_eV": {"300 K": [-0.17, -0.11, -0.05, 0.03], "600 K": [-0.37, -0.25, -0.13, 0.0], "900 K": [-0.59, -0.41, -0.23, -0.03]}, "conductivity_mass_in_electron_masses": {"300 K": [5.1, 5.1, 5.1, 5.3], "600 K": [5.5, 5.5, 5.5, 5.7], "900 K": [6.1, 6.1, 6.2, 6.4]}, "seebeck_mass_in_electron_masses": {"300 K": [6.8, 6.8, 6.7, 5.6], "600 K": [4.4, 4.4, 4.4, 3.8], "900 K": [3.4, 3.4, 3.4, 3.0]}, "highest_power_factor_over_relaxation_time_1e10_W_per_m_K2_s": {"300 K": 11, "600 K": 15, "900 K": 16}, "doping_at_that_power_factor_per_cm3": {"300 K": 6e+20, "600 K": 8e+20, "900 K": 1e+21}, "seebeck_coefficient_at_that_power_factor_microvolt_per_K": {"300 K": -186, "600 K": -191, "900 K": -194}, "gap_of_these_bands_eV": 5.27}, "ground_state": {"method": "r²SCAN", "program": "dft", "energy_above_hull_meV_per_atom": 38, "magnetic_order": "none"}, "notes_on_the_results": {"notes": ["The electrons are so heavy that they may hop rather than move in bands, which the calculation assumes.", "The bands are r²SCAN's, corrected by a fit to HSE06's own levels at 50 k-points. Near the edges the fit misses a point that is left out of it by about 3 meV, on average.", "The bands have a gap of 5.27 eV, against a gap of 3.97 eV in r²SCAN with spin–orbit coupling.", "Within 0.3 eV of their bottom, the conduction bands have minima at the zone-boundary point k = (1, 0, 0) (one valley) and at Γ (one valley, 0.28 eV higher). Here k is in the reciprocal axes of the conventional cell. Valleys with a barrier of under 15 meV between them count as one. Where two bands cross, the interpolation can make the crossing look like a valley.", "The sums count the calculated bands' states within 1.2 eV of the band edges, with BoltzTraP2's limit on the Fermi function's argument (fd._FD_XMAX) set to 60. For the second set, our script finds the mean squared velocity at each energy in bins of 0.005 meV, on up to eight randomly shifted k-meshes.", "BoltzTraP2 interpolated the bands from 2,481 k-points that symmetry leaves distinct, and misses further points near the edges by about 1 meV. The crystal's lattice planes lie up to 8.7 Å apart, so each k-point near a band edge was put on a line of 16 across the zone, at right angles to those planes. As a check, the sums were repeated with lines of half as many, and with a Fourier series that is smoother from one line to the next, each time with other random shifts. That changes the given tables of Seebeck coefficients and conductivities by 1% or less, with a coefficient's size taken as at least 86 μV/K and at most 500. The values along an axis are null wherever it conducts under 2% as well as the best, since the fit's errors of a few meV can exceed the bands' own dispersion along it.", "The values without an axis are for grains of all orientations side by side. In so low a symmetry the axes are the conductivity's principal ones, which are found anew at each doping and temperature. It can conduct under 5% as well along the second and along the third as it does at best, so the coefficient there is of little use.", "The highest power factor is sought among the dopings of 10¹⁷ to 10²¹ per cm³ that give the coefficient the carriers' own sign, and leave the Fermi level within 0.5 eV of the gap. At 900 K it is still rising at one of those limits."]}, "run_times": {"this_property": ["r²SCAN+SOC single point with band energies, 5 runs (12 atoms, 72 k-points): from 7 s (bands at 11 k-points) to 27 s (bands at 95 k-points) on 16 vCPUs, summing to 84 s.", "Gaussian-process model of a hybrid's correction to the bands, 3 runs: 2 s each on 4 vCPUs (AMD EPYC), summing to 6 s.", "HSE06+SOC single point with band energies, 2 runs (12 atoms, 24 k-points, light settings): 48 s (bands at 22 k-points) and 89 s (bands at 17 k-points) on 16 vCPUs.", "r²SCAN+SOC single point with band energies, 16 runs (12 atoms, 72 k-points): from 20 s (bands at 140 k-points) to 2.1 min (bands at 141 k-points) on 16 vCPUs (Intel Xeon), summing to 13 min.", "BoltzTraP2, band interpolation and Boltzmann transport, 3 runs (12 atoms, 13 bands): from 60 s (1,245 irreducible k-points) to 1.8 min (2,481 irreducible k-points) on 4 vCPUs (AMD EPYC), summing to 4.2 min.", "BoltzTraP2, band interpolation and search for valleys (12 atoms, 13 bands, 246 irreducible k-points): 5 s on 4 vCPUs (AMD EPYC).", "Together these used 4.7 vCPU-hours."]}}